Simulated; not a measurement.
{"formula": "CrNbO4", "space_group": "I-4m2", "property": "relaxed structure and formation energy", "method": {"name": "r²SCAN+U (U = 1 eV on Cr)", "program": "dft", "known_error": "On oxides and halides with a U in our tests, it missed measured formation enthalpies by 0.03 eV per atom and volumes by 1% on average. Its competing phases and elements may have used any of our builds. Put on one zero, their energies agreed within 0.13 meV per atom in nine of ten, but about one magnetic run in fifty ended in another state."}, "notes": ["A learned potential took the relaxation's first steps, and DFT finished it. No distortion of lower symmetry was looked for, except any that an order of spins or orbitals brings, so the crystal may be unstable against one.", "The hull is built from a list of measured and predicted phases of these elements, in the same method. Most of those were relaxed by a learned potential and then loosely by DFT, which in a few left the potential's cell as it was.", "The energies of the metals with a U, and of O₂, F₂ and Cl₂, each have a shift that is fitted to measured formation enthalpies.", "A label such as O1 counts that element's sites, in the structure's order.", "The formation energy is relative to Cr's fitted energy, bcc Nb and O₂'s fitted energy.", "In our tests on oxides, the gap in r²SCAN with a U missed measured ones by 0.5 eV on average, and was about as often too wide as too narrow.", "r²SCAN+U can choose the wrong magnetic order, or give one to a crystal that really has none."], "values": {"formation_energy_eV_per_atom": -2.688, "energy_above_hull_meV_per_atom": 66, "band_gap_eV": 0.79, "gap_is_direct": false, "least_direct_gap_eV": 1.15, "density_g_per_cm3": 4.82, "volume_Å3_per_atom": 12.0, "magnetic_order": "ferromagnetic", "kind_of_order_is_decided_in_this_method": true, "net_moment_μB_per_formula_unit": 3.0, "dimensions_of_bonding": 3, "is_polar": false, "nearest_neighbours_Å": {"Nb–O": 1.97, "Cr–O": 1.99}, "neighbours": {"Cr": "6 O (4 at 1.99 and 2 at 2.00 Å) [CrO₆ octahedron, angles 79 to 101°]", "Nb": "6 O (2 at 1.97 and 4 at 1.98 Å) [NbO₆ octahedron, angles 79 to 101°]", "O1": "2 Nb at 1.98 Å and 1 Cr at 2.00 Å", "O2": "1 Nb at 1.97 Å and 2 Cr at 1.99 Å"}, "shortest_distances_of_other_pairs_Å": {"Cr–Nb": 3.07, "Cr–Cr": 3.9, "Nb–Nb": 3.9}, "lowest_mixture_of_other_formulas": [{"formula": "Nb2O5", "space_group": "C2/c", "share_of_atoms": 0.583, "formation_energy_eV_per_atom": -2.995, "structure_is_from": "the Materials Project"}, {"formula": "Cr2O3", "space_group": "R-3c", "share_of_atoms": 0.417, "formation_energy_eV_per_atom": -2.375, "structure_is_from": "the Materials Project"}], "energy_above_that_mixture_meV_per_atom": 48}, "measured": ["Measured on CrNbO4 (alloy, P42/mnm): band gap 2.39 eV (UV-vis diffuse reflectance)."], "structure": {"cell": {"a": 3.901, "c": 9.465}, "sites": [["Cr", "2a", 0, 0, 0], ["Nb", "2c", 0, 0.5, 0.25], ["O", "4e", 0, 0, 0.2115], ["O", "4f", 0, 0.5, 0.0417]], "relaxed_in": "r²SCAN+U (U = 1 eV on Cr)", "before_relaxation": {"source": "a calculated one from the Materials Project", "space_group": "I-4m2", "cell": {"a": 3.959, "c": 9.703}, "sites": [["Cr", "2a", 0, 0, 0], ["Nb", "2c", 0, 0.5, 0.25], ["O", "4e", 0, 0, 0.2101], ["O", "4f", 0, 0.5, 0.0435]]}}, "notes_on_the_results": {"notes": ["Through its 6 O, Cr shares edges with 4 Nb, and corners with 4 Cr (Cr–O–Cr 157°). Through its 6 O, Nb shares edges with 4 Cr, and corners with 4 Nb (Nb–O–Nb 159°).", "The crystal lies 66 meV per atom above another structure of this formula, one from Alexandria in space group C2/m. That structure has a formation energy of −2.755 eV per atom and 12.5 Å³ per atom, and is listed with 12 atoms in its primitive cell. On its own mesh of k-points, that structure's gap is 2.2 eV in r²SCAN+U (a full calculation may find another magnetic order, and a gap that differs by about 1 eV).", "Occupations of the d shells' natural orbitals, out of 1 for each spin, with U = 1 eV on Cr: Cr, majority 0.98 × 2, 0.97, 0.31, 0.30 and minority 0.22 × 2, 0.09 × 3.", "The band gap is indirect, from the zone-boundary point k = (0.5, 0.5, 0.5) to the zone-boundary point k = (0, 0, 1). Both edges of the gap belong to the majority spin. The least direct gap within one spin lies at Γ. Here k is in the reciprocal axes of the conventional cell."]}, "run_times": {"relaxation_and_ground_state": ["The learned potential PET-OMat, first guess at the structure, which DFT may not use (6 atoms): 13 s on 4 vCPUs (AMD EPYC).", "r²SCAN+U single point, 9 runs (spin-polarised): from 7 s (6 atoms, 200 k-points, light settings) to 38 s (12 atoms, 256 k-points) on 4 vCPUs (Intel Xeon), summing to 2.6 min.", "r²SCAN+U single point (24 atoms, 128 k-points, spin-polarised, light settings): 34 s on 16 vCPUs (Intel Xeon).", "r²SCAN+U relaxation (6 atoms, 243 k-points, spin-polarised, 6 steps): 29 s on 4 vCPUs (Intel Xeon).", "r²SCAN+U single point (6 atoms, 200 k-points, light settings): 9 s on 4 vCPUs (Intel Xeon).", "r²SCAN+U single point with band energies, 2 runs (6 atoms, 512 k-points, spin-polarised): 19 s (bands at 10 k-points) and 38 s (bands at 153 k-points) on 4 vCPUs (Intel Xeon).", "Together these used 27 vCPU-minutes."]}}